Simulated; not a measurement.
{"formula": "Ba6SbI5", "space_group": "C2/m", "property": "relaxed structure and formation energy", "method": {"name": "r²SCAN+rVV10", "program": "our DFT code"}, "notes": ["The values with spin–orbit coupling rest on a further run, with no atom moved. All the others leave it out. In our tests on six compounds, our DFT code and VASP differed by 0.01 eV per atom on average in the coupling's effect on the formation energy.", "The hull is built from a list of measured and predicted phases of these elements, in the same method. Most of those were relaxed by a learned potential and then loosely by DFT, which in a few left the potential's cell as it was.", "The states at the Fermi level are averaged over about 0.1 eV.", "A label such as Ba1 counts that element's sites, in the structure's order.", "The formation energy is relative to bcc Ba, rhombohedral Sb and solid I₂.", "Our list of phases has no other structure of this formula, so none was compared."], "values": {"formation_energy_eV_per_atom": -1.62, "energy_above_hull_meV_per_atom": 0, "cohesive_energy_eV_per_atom": 3.57, "band_gap_eV": 0.0, "states_at_fermi_level_per_eV_per_atom": 0.53, "unenhanced_sommerfeld_coefficient_mJ_per_K2_per_mol_of_atoms": 1.25, "density_g_per_cm3": 5.19, "volume_Å3_per_atom": 42.17, "magnetic_order": "none", "formation_energy_with_spin_orbit_eV_per_atom": -1.609, "band_gap_with_spin_orbit_eV": 0.0, "states_at_fermi_level_with_spin_orbit_per_eV_per_atom": 0.53, "dimensions_of_bonding": 3, "is_polar": false, "nearest_neighbours_Å": {"Ba–Sb": 3.36, "Ba–I": 3.48}, "neighbours": {"Ba1": "1 Sb at 3.38 Å and 5 I (2 at 3.49, 2 at 3.51 and 1 at 3.58 Å)", "Ba2": "1 Sb at 3.36 Å and 5 I at 3.48 to 3.56 Å", "Sb": "6 Ba (4 at 3.36 and 2 at 3.38 Å) [octahedron]", "I1": "6 Ba (4 at 3.50 and 2 at 3.58 Å)", "I2": "6 Ba (4 at 3.48 and 2 at 3.49 Å)", "I3": "6 Ba (2 at 3.49, 2 at 3.51 and 2 at 3.56 Å)"}, "lowest_mixture_of_other_formulas": [{"formula": "Ba3SbI2", "space_group": "Fddd", "share_of_atoms": 0.5, "formation_energy_eV_per_atom": -1.666, "structure_is_from": "Alexandria"}, {"formula": "BaI2", "space_group": "Pnma", "share_of_atoms": 0.375, "formation_energy_eV_per_atom": -2.096, "structure_is_from": "the Materials Project"}, {"formula": "Ba", "share_of_atoms": 0.125}], "energy_above_that_mixture_meV_per_atom": -2}, "structure": {"cell": {"a": 8.537, "b": 14.745, "c": 8.519, "beta": 109.32}, "sites": [["Ba", "4i", 0.2397, 0, 0.7544], ["Ba", "8j", 0.2409, 0.1615, 0.2402], ["Sb", "2a", 0, 0, 0], ["I", "2d", 0, 0.5, 0.5], ["I", "4g", 0, 0.3345, 0], ["I", "4h", 0, 0.1709, 0.5]], "relaxed_in": "r²SCAN+rVV10", "before_relaxation": {"source": "a calculated one from the Alexandria database", "space_group": "C2/m", "cell": {"a": 8.646, "b": 14.938, "c": 8.707, "beta": 109.12}, "sites": [["Ba", "4i", 0.2395, 0, 0.7594], ["Ba", "8j", 0.2384, 0.1604, 0.2356], ["Sb", "2a", 0, 0, 0], ["I", "2d", 0, 0.5, 0.5], ["I", "4g", 0, 0.3343, 0], ["I", "4h", 0, 0.1704, 0.5]]}}, "notes_on_the_results": {"notes": ["DFT reaches this structure both by itself and after a learned potential has taken the relaxation's first steps. No distortion of lower symmetry was looked for, except any that an order of spins or orbitals brings, so the crystal may be unstable against one.", "Through its 5 I, each Ba shares edges with 8 Ba, and corners with 9 Ba (Ba–I–Ba 86 to 180°). That count leaves out Sb.", "No lower state came from starting with parallel or opposed spins."], "on_the_method": {"known_error": "On compounds with a large volume per atom in our tests, it missed measured formation enthalpies by 0.06 eV per atom and volumes by 1.7% on average. Its competing phases and elements may have used any of our builds. Put on one zero, their energies agreed within 0.13 meV per atom in nine of ten, but about one magnetic run in fifty ended in another state."}}, "run_times": {"relaxation_and_ground_state": ["The learned potential PET-MAD, first guess at the structure, which DFT may not use (12 atoms): 18 s on 4 vCPUs (AMD EPYC).", "Our DFT code, r²SCAN+rVV10 single point, 10 runs: from 10 s (12 atoms, 4×4×4 k-mesh, light settings) to 36 s (12 atoms, 4×4×4 k-mesh, spin-polarised, light settings) on 16 vCPUs, summing to 2.9 min.", "Our DFT code, r²SCAN+rVV10 relaxation, 5 runs (12 atoms): from 16 s (30 k-points, 4 steps) to 73 s (80 k-points, spin-polarised, 7 steps) on 16 vCPUs (Intel Xeon), summing to 3.7 min.", "Our DFT code, r²SCAN+rVV10 single point with band energies (12 atoms, 96 k-points, bands at 150 k-points): 33 s on 16 vCPUs (Intel Xeon).", "Our DFT code, r²SCAN+rVV10 single point with density of states (12 atoms, 36 k-points, 288-point k-mesh for the density of states): 21 s on 16 vCPUs (Intel Xeon).", "Our DFT code, r²SCAN+rVV10+SOC single point with density of states (12 atoms, 36 k-points, 288-point k-mesh for the density of states): 1.9 min on 16 vCPUs (Intel Xeon).", "Together these used 2.5 vCPU-hours."]}}